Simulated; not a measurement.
{"formula": "La12ZrCo7", "space_group": "R-3", "property": "magnetic ground state among collinear orders", "method": {"name": "r²SCAN", "program": "dft", "known_error": "On metals of V to Ni other than oxides and halides in our tests, it told rightly whether a magnet has a net moment or is an antiferromagnet in 82 of 96, made strong magnets' net moments 14% too large on average, and gave moments to 13 of 22 that have no magnetic order. Its competing phases and elements may have used any of our builds. Put on one zero, their energies agreed within 0.13 meV per atom in nine of ten, but about one magnetic run in fifty ended in another state."}, "notes": ["The moments are spins alone, and a site's is that within a sphere whose radius is about 0.4 of its atom's shortest bond.", "A label such as Co1 counts that element's sites, in the structure's order.", "r²SCAN puts the magnetic metals Cr, Fe and Co too low in energy beside many of their compounds, so one that has been made can seem unstable, most of all where that element is among its competing phases.", "Plain r²SCAN's moments in the antiferromagnetic metals that we tested were about right where the measured ones are large, but 1 to 2 μB too high where those are about 2 μB or less. Plain r²SCAN also gives moments, small or large, to many metals that have no magnetic order."], "caution": "Some of these results are doubtful; see the notes after them.", "values": {"magnetic_order": "antiferromagnetic", "kind_of_order_is_decided_in_this_method": true, "net_moment_μB_per_formula_unit": 0.0, "site_moments_μB": {"Co1": [0.36, -0.36], "Co2": [0.1, -0.1]}, "list_of_orders": [{"order": "the ground state's order", "energy_meV_per_magnetic_atom": -5.4}, {"order": "spins opposed in all of the Co2–Co2 pairs at 4.17 Å", "energy_meV_per_magnetic_atom": -1.8}, {"order": "parallel spins", "energy_meV_per_magnetic_atom": 0}, {"order": "no moments", "energy_meV_per_magnetic_atom": 0.9}]}, "structure": {"cell": {"a": 14.669, "c": 8.999}, "sites": [["La", "18f", -0.0037, 0.4284, 0.3375], ["La", "18f", 0.0465, 0.1645, 0.2958], ["Zr", "3a", 0, 0, 0], ["Co", "3b", 0, 0, 0.5], ["Co", "18f", 0.0464, 0.1824, 0.9028]], "relaxed_in": "r²SCAN", "starting_structure": "a calculated one from the Alexandria database"}, "ground_state": {"method": "r²SCAN", "program": "dft", "energy_above_hull_meV_per_atom": 117}, "notes_on_the_results": {"notes": ["By their coarse meshes of k-points, the list's energies can be several meV off.", "Spins are opposed in all of the Co1–Co1 pairs at 8.99 Å and in none at 10.38 Å. The spins form alternating (001) layers, 3.0 Å apart. DFT often gives a metal weak moments that the real one lacks, so this one's may not be real.", "This is the lowest state found from five collinear starts. The list's distances and energies, per magnetic atom, are from rougher runs with fewer k-points, on the structure relaxed from parallel spins. With the full k-points, and relaxed only where that promised a gain, this state lies 4.1 meV per magnetic atom below parallel spins. Relaxing this order promised next to no gain, so its structure is the one to which the parallel start relaxed. The atoms that count as magnetic here are 1/7 of the Co."]}}